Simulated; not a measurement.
{"formula": "Fr3CaMn2F9", "space_group": "P-3m1", "property": "band gap", "method": {"name": "HSE06, without phonons or spin–orbit coupling, but for the values that name the coupling", "program": "dft"}, "notes": ["Excitations within a partly filled d shell can absorb light far below this gap.", "That is with the moments along c, and is only an estimate, since a magnet's band edges may be other states in the two methods.", "The remaining notes are on the crystal's structure and ground state.", "Nearly all the compounds of Fr from which the hull is built are copies of like elements' compounds, so a missing competing phase is likelier than usual.", "r²SCAN+U can choose the wrong magnetic order, or give one to a crystal that really has none."], "caution": "The crystal's structure or ground state is in some doubt; see the notes after the results.", "values": {"band_gap_eV": 5.94, "gap_type": "indirect, but nearly direct", "valence_top_at": "A", "conduction_bottom_at": "Γ", "least_direct_gap_eV": 5.95, "least_direct_gap_at": "Γ", "band_gap_with_spin_orbit_eV": 5.95, "sizes_of_the_largest_moments_within_atomic_spheres_μB": {"Mn": 4.32}}, "structure": {"cell": {"a": 6.276, "c": 7.687}, "sites": [["Fr", "1a", 0, 0, 0], ["Fr", "2d", "1/3", "2/3", 0.3305], ["Ca", "1b", 0, 0, 0.5], ["Mn", "2d", "1/3", "2/3", 0.8375], ["F", "3e", 0.5, 0, 0], ["F", "6i", 0.1721, 0.8279, 0.6732]], "relaxed_in": "r²SCAN+U (U = 1.7 eV on Mn)", "starting_structure": "a guess, made by putting other elements into another crystal's structure, with its cell estimated from like compounds, by learned potentials and a fit to DFT's volumes"}, "ground_state": {"method": "r²SCAN+U", "program": "dft", "energy_above_hull_meV_per_atom": 9, "band_gap_eV": 4.99, "band_gap_with_spin_orbit_eV": 5.0, "magnetic_order": "antiferromagnetic"}, "notes_on_the_results": {"notes": ["The gap with spin–orbit coupling is HSE06's, plus the 0.01 eV that the coupling adds to the gap in r²SCAN+U on this structure.", "The remaining notes are on the crystal's structure and ground state.", "In rougher runs, whose k-points may differ, another magnetic order lies only 2.7 meV per Mn above the one that is given, and has a gap in r²SCAN+U that is about 0.3 eV narrower."], "on_the_method": {"known_error": "We have no test on such salts of divalent manganese, and in our tests on ten ionic halides without moments, to which it gave 4 to 6 eV, HSE06 was 1.1 to 2.6 eV narrower than the measured band gap."}}, "run_times": {"this_property": ["HSE06 single point with band energies (15 atoms, 18 k-points, bands at 2 k-points, spin-polarised): 33 s on 32 vCPUs (Intel Xeon)."]}}